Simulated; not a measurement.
{"formula": "TlLaCdSe3", "space_group": "Cmcm", "property": "Bader charges", "method": {"name": "r²SCAN+rVV10, with Bader's analysis of the density", "program": "our DFT code", "known_error": "In our tests on over 100 crystals, our DFT code's and VASP's mean charges of an element differed by 0.01 e in the median, and by about 0.3 e at most, in perchlorates, where our DFT code's match a calculation with all the electrons."}, "notes": ["A Bader charge is not an oxidation state: in a salt it's usually smaller, and in an alloy it also counts how the atoms share the space.", "Our own script averages the atoms' charges, and gives any maximum of the density on a bond between two like atoms of a non-metal or metalloid to those atoms.", "The values leave out spin–orbit coupling.", "The remaining notes are on the crystal's structure and ground state.", "The gap in r²SCAN+rVV10 is typically 20 to 30% too narrow, by our tests.", "With spin–orbit coupling a gap in r²SCAN+rVV10 is usually too narrow, so it needn't be nearer the real one than the gap without."], "values": {"mean_charges_e": {"Tl": 0.61, "La": 1.84, "Cd": 0.63, "Se": -1.03}, "mean_basin_volumes_Å3": {"Tl": 31.3, "La": 21.9, "Cd": 19.8, "Se": 35.1}}, "structure": {"cell": {"a": 4.387, "b": 14.115, "c": 11.514}, "sites": [["Tl", "4c", 0, 0.2497, 0.25], ["La", "4a", 0, 0, 0], ["Cd", "4c", 0, 0.5384, 0.25], ["Se", "4c", 0, 0.9256, 0.25], ["Se", "8f", 0, 0.3618, 0.5597]], "relaxed_in": "r²SCAN+rVV10", "starting_structure": "a calculated one from the Open Quantum Materials Database"}, "ground_state": {"method": "r²SCAN+rVV10", "program": "our DFT code", "energy_above_hull_meV_per_atom": 43, "magnetic_order": "none"}, "run_times": {"this_property": ["Our DFT code, r²SCAN+rVV10 single point with Bader charges (12 atoms, 108 k-points): 43 s on 4 vCPUs (Intel Xeon)."]}}